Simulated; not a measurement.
{"formula": "Sn3O4", "space_group": "P4_2/mbc", "property": "point defect", "of": {"defect": "O vacancy", "site": ["O", "8g", 0.3314, 0.8314, 0.25]}, "method": {"name": "HSE06 supercell at one k-point, with the atoms held where r²SCAN left them after a search in PBEsol, and corrected for its size", "program": "VASP 6.6.1, with our DFT code for the band gap and the permittivities, and pydefect 0.10.1 for the correction", "known_error": "Seven anion vacancies' levels were 0.5 eV from measured ones on average."}, "notes": ["The remaining notes are on the crystal's structure and ground state.", "The gap in r²SCAN is typically 20 to 30% too narrow, by our tests."], "caution": "Some of these results are doubtful; see the notes after them.", "values": {"host_band_gap_eV": 2.36, "stable_charges": [2, 1, 0, -1, -2], "transition_levels": [{"charges": "+2/+1", "above_valence_band_eV": 0.6, "below_conduction_band_eV": 1.76}, {"charges": "+1/0", "above_valence_band_eV": 0.7, "below_conduction_band_eV": 1.66}, {"charges": "0/-1", "above_valence_band_eV": 2.02, "below_conduction_band_eV": 0.33}, {"charges": "-1/-2", "above_valence_band_eV": 2.25, "below_conduction_band_eV": 0.11}]}, "structure": {"cell": {"a": 8.679, "c": 6.221}, "sites": [["Sn", "4d", 0, 0.5, 0.25], ["Sn", "8h", 0.1482, 0.1657, 0], ["O", "8g", 0.3314, 0.8314, 0.25], ["O", "8h", 0.1002, 0.6245, 0]], "relaxed_in": "r²SCAN", "starting_structure": "a guess, made by putting other elements into another crystal's structure, and relaxing or resizing it with learned potentials"}, "ground_state": {"method": "r²SCAN", "program": "our DFT code", "energy_above_hull_meV_per_atom": 38, "magnetic_order": "none"}, "notes_on_the_results": {"notes": ["Charges from +2 to −2 were calculated, in a supercell of 56 atoms whose images lie 10.7 Å apart. There, at one mean-value k-point, away from Γ, VASP relaxed 17 defect structures with PBEsol, and then, with r²SCAN, the best at each charge that the defect held. A relaxation stops, often at its first step in the second functional, once it is predicted to gain under 4 meV more in the first or 8 meV in the second, and that gain is counted. One that runs out of steps may have up to 50 meV left. The size correction (after Kumagai and Oba) uses a static permittivity of 11.0 to 14.0 by axis. Of three sites it is on the one that is lowest at a charge of 0, by 0.04 and 0.06 eV in PBEsol. Its other charges were started only there, and on another site its levels may differ.", "VASP then ran HSE06 on five of the defect's structures and on the perfect cell, with the atoms held. Those are the states that were stable in r²SCAN or might become so, and the hybrid hasn't tested any other charge. The valence-band top is the perfect cell's highest level, moved by r²SCAN's step from its k-point to the true top, and the gap of 2.4 eV is HSE06's by our DFT code. These values leave out spin–orbit coupling, which hardly changes the ground state's gap.", "As the Fermi level rises through the gap, the defect's charge goes from +2 to +1, then 0, then −1, then −2. (+2/+1) lies 0.60 eV above the valence-band top and 1.76 eV below the conduction-band bottom. (+1/0) lies 0.70 eV above the valence-band top and 1.66 eV below the conduction-band bottom. (0/−1) lies 2.02 eV above the valence-band top and 0.33 eV below the conduction-band bottom. (−1/−2) lies 2.25 eV above the valence-band top and 0.11 eV below the conduction-band bottom.", "Counting from the valence-band top, the study from r²SCAN's energies, in the same gap, has (+2/+1) at 0.53 eV; (+1/0) at 0.67 eV; (0/−1) at 1.99 eV; (−1/−2) at 2.26 eV.", "At a charge of 0, its 3 nearest Sn (at first 2.07 to 2.13 Å away) move about 0.15 Å inwards. At a charge of −1, with one unpaired electron and 48% of the atoms' spin on two Sn, its 3 nearest Sn (at first 2.07 to 2.13 Å away) move by up to 0.4 Å inwards. At a charge of +1, with one unpaired electron and 54% of the atoms' spin on three Sn, its 3 nearest Sn (at first 2.07 to 2.13 Å away) move by up to 0.1 Å outwards and 0.2 Å inwards. At a charge of −2, its 3 nearest Sn (at first 2.07 to 2.13 Å away) move by up to 0.2 Å outwards and 0.7 Å inwards, and two Sn have formed a bond of 3.27 Å. At a charge of +2, its 3 nearest Sn (at first 2.07 to 2.13 Å away) move by up to 0.3 Å outwards and 0.2 Å inwards.", "That near the conduction-band bottom, and at so high a charge, (−1/−2) may not lie in the gap at all, given the error of the correction for the cell's size.", "The charges +1 and −1 are stable by 0.11 eV at most, which is within this method's error, so they may not all be stable.", "The remaining notes are on the crystal's structure and ground state.", "The crystal's relaxation began in space group Pbam with 28 atoms in the primitive cell, and ended within 0.03 Å of the higher symmetry of space group P4_2/mbc."]}, "run_times": {"this_property": ["Our DFT code, r²SCAN single point (28 atoms, 24 k-points): 21 s on 4 vCPUs (Intel Xeon).", "Our DFT code, r²SCAN single point (28 atoms, 72 k-points): 9 s on 16 vCPUs (Intel Xeon).", "Our DFT code, HSE06 single point with band energies (28 atoms, 36 k-points, bands at 1 k-point): 83 s on 32 vCPUs (Intel Xeon).", "Our DFT code, r²SCAN single point with band energies (28 atoms, 54 k-points, bands at 4 k-points): 8 s on 16 vCPUs (Intel Xeon).", "Our DFT code, r²SCAN DFPT Γ-point phonons, permittivity and Born charges with their ground state (28 atoms, 45 k-points, further k-points of its own for the field's response): 3.1 min on 16 vCPUs (Intel Xeon).", "pydefect, finite-size charge corrections, 20 runs: 2 to 3 s each on 4 vCPUs, summing to 41 s.", "Its runs, timed or not, include those on the perfect crystal, and the semilocal search for the defect's structures."]}}